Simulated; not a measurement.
{"formula": "C9H8MgN2O6", "space_group": "Cc", "property": "orbital make-up of the electronic states", "method": {"name": "r²SCAN+rVV10, with Löwdin's projections of the states", "program": "our DFT code", "known_error": "In our tests on 61 crystals, our DFT code and VASP agreed within 0.05 eV on a centre and 1 point on a share nine times in ten, but another choice of orbitals often changes a share by 10 to 60% of itself, and typically moves a centre by 0.1 eV, or by 0.3 for an early metal's d and 0.7 for a metal's p."}, "notes": ["Our DFT code projects the states on free atoms' orbitals, made orthogonal by Löwdin's method, and our own script averages over energy, so counts and shares are approximate.", "A shell's centre is the mean energy of the middle 80% of its filled states, over all its element's atoms, and its marks are the means around their 10% and 90% points. Its count includes its share of the bonds, so a formally empty shell has one too.", "Energies are from the valence-band top, and states are counted down to −12 eV. A shell may have gaps between its marks, so its centre is a mean and needn't be a level. Weight in a distant band can pull a mark far out, and the centre too.", "The shares of the highest filled and the lowest empty state are means over any states that are degenerate with them. Those within 0.3 eV can differ, since a flatter band nearby can outweigh that state.", "The rest of the states lies in shells that aren't named, such as most elements' outer s, or in no orbital, as between the atoms. Most metals' empty p shells aren't projected on, so their neighbours' counts and shares take in part of that weight.", "The remaining notes are on the crystal's structure and ground state.", "The gap in r²SCAN+rVV10 is typically 20 to 30% too narrow, by our tests."], "caution": "Some of these results are doubtful; see the notes after them.", "structure": {"cell": {"a": 7.484, "b": 18.715, "c": 7.069, "beta": 97.98}, "sites": [["N", "4a", 0, 0.0646, 0], ["N", "4a", 0.2307, 0.3833, 0.4412], ["H", "4a", 0.0196, 0.0915, 0.5027], ["H", "4a", 0.1366, 0.0635, 0.0307], ["H", "4a", 0.1845, 0.1908, 0.3384], ["H", "4a", 0.2376, 0.2587, 0.2285], ["H", "4a", 0.2458, 0.2007, 0.7341], ["H", "4a", 0.3341, 0.1384, 0.6277], ["H", "4a", 0.4224, 0.0311, 0.8463], ["H", "4a", 0.4727, 0.3223, 0.5066], ["Mg", "4a", 0.0179, 0.3077, 0.4787], ["C", "4a", 0.0521, 0.5046, 0.8759], ["C", "4a", 0.0678, 0.4312, 0.86], ["C", "4a", 0.2087, 0.4562, 0.4254], ["C", "4a", 0.2354, 0.3961, 0.9069], ["C", "4a", 0.2509, 0.3166, 0.8896], ["C", "4a", 0.377, 0.4906, 0.4653], ["C", "4a", 0.3919, 0.4354, 0.9657], ["C", "4a", 0.3944, 0.106, 0.2915], ["C", "4a", 0.4064, 0.3735, 0.4839], ["O", "4a", 0.1583, 0.2419, 0.317], ["O", "4a", 0.1522, 0.285, 0.7545], ["O", "4a", 0.2794, 0.1105, 0.4049], ["O", "4a", 0.3335, 0.1613, 0.7525], ["O", "4a", 0.3631, 0.1263, 0.1203], ["O", "4a", 0.3635, 0.2842, 1.0098]], "relaxed_in": "r²SCAN+rVV10", "starting_structure": "a measured one from the Crystallography Open Database"}, "values": {"filled_shells": {"N 2p": {"electrons_per_atom": 3.7, "centre_eV": -5.17, "lower_mark_eV": -10.5, "upper_mark_eV": -1.3}, "H 1s": {"electrons_per_atom": 0.5, "centre_eV": -6.93, "lower_mark_eV": -10.1, "upper_mark_eV": -3.8}, "C 2p": {"electrons_per_atom": 2.5, "centre_eV": -5.13, "lower_mark_eV": -9.9, "upper_mark_eV": -0.7}, "O 2p": {"electrons_per_atom": 4.9, "centre_eV": -3.7, "lower_mark_eV": -7.7, "upper_mark_eV": -1.2}}, "shares_within_0.3_eV_of_the_valence_band_top_percent": {"C 2p": 68, "O 2p": 17, "N 2p": 14, "the rest": 1}, "shares_within_0.3_eV_of_the_conduction_band_bottom_percent": {"C 2p": 78, "O 2p": 11, "N 2p": 6, "the rest": 4}, "shares_of_the_highest_filled_state_percent": {"C 2p": 68, "N 2p": 19, "O 2p": 12, "the rest": 1}, "shares_of_the_lowest_empty_state_percent": {"C 2p": 76, "O 2p": 13, "N 2p": 6, "H 1s": 1, "the rest": 5}}, "ground_state": {"method": "r²SCAN+rVV10", "program": "our DFT code", "energy_above_hull_meV_per_atom": 147, "magnetic_order": "none"}, "notes_on_the_results": {"notes": ["What a shell has below the lowest energy that is counted, as in the 2s bands of N, O and F, is left out, so its count can be short. That limit may run through a band here, so the marks and centres of N 2p and H 1s may depend on it."]}, "run_times": {"this_property": ["Our DFT code, r²SCAN+rVV10 single point with density of states (52 atoms, 4×4×4 k-mesh, 8×8×8 k-mesh for the density of states): 3.9 min on 16 vCPUs (AMD EPYC)."]}}